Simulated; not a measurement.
{"series": "on several surfaces: CoCp(CO)₂ binds at X–H and loses Cp as CpH", "what_changes": "the surface", "about": "These values are gathered from the members' own records, and the series may have further members that aren't given here. A pair of members is compared in the methods that have both. The methods disagree on it if two put it in opposite orders, each by more than any stated margin, and it's otherwise too close to tell if one is within that margin. Signs are counted likewise. A percentage is null where the mean size is within the margin. Agreement between methods doesn't show that they're right.", "quantities": [{"quantity": "the barrier from the lowest earlier minimum on the surface to the saddle, in eV", "methods_and_checks": [{"for": ["Si(100)-(2×1), with one H on each dimer atom"], "about": "Plane-wave PAW DFT on slabs in the DFT code, with no zero-point terms. A learned potential proposed the structures, r²SCAN+rVV10 converged them, and any other method is a single point on those. This sort of step hasn't been checked against measurements. Where 17 of our saddles' energies from the gas were set against experiments, mostly for small molecules on silicon and metals, r²SCAN+rVV10 was off by 0.38 eV on average (70% of their mean size), and too low in 16. On the same structures the error was 0.30 eV (55%) in rev-vdW-DF2, 0.28 eV (51%) in RPBE. RPBE has no dispersion term, so can put a state that dispersion binds, as it does a large adsorbed molecule, far too high. The methods' agreement is therefore also counted without it. A value “on a cluster” is a hybrid's on the slab, corrected to the named method on a cluster that is cut from it, and so isn't independent of that hybrid's."}, {"for": ["hydroxylated monoclinic HfO₂(-111), with 2.3 terminal OH and 2.3 bridging OH per nm²", "hydroxylated α-Al₂O₃(0001), with 15.3 bridging OH per nm²", "α-cristobalite SiO₂(101) with 4.9 single silanols per nm²"], "about": "Plane-wave PAW DFT on slabs in the DFT code, with no zero-point terms. A learned potential proposed the structures, r²SCAN+rVV10 converged them, and any other method is a single point on those. This sort of step missed our check against measurements. Against 4 measured apparent activation energies, of silanes with silica's OH and of water with Al–CH₃, with zero-point terms added, r²SCAN+rVV10 was off by 0.27 eV on average (31% of their mean size), and too low in 2. On the same structures the error was 0.26 eV (30%) in HSE06-D3(BJ), 0.28 eV (33%) in rev-vdW-DF2, 0.48 eV (56%) in RPBE. Of 5 differences over 0.3 eV between those cases, r²SCAN+rVV10 had the right sign in 3, and was off by 0.45 eV (55%) on average. One reference was measured in supercritical CO₂, and one is our slope through two measured rates. No barrier of a metal precursor, or on a nitride, was checked. As a rough test of energies, one molecule's ligand exchanges in r²SCAN+rVV10 released this share of a whole cycle's measured heat, which includes the film's condensation: 72% for Al₂O₃. RPBE has no dispersion term, so can put a state that dispersion binds, as it does a large adsorbed molecule, far too high. The methods' agreement is therefore also counted without it."}, {"for": ["β-Si₃N₄(0001) with 6.0 NH₂ and 6.0 NH per nm²"], "about": "Plane-wave PAW DFT on slabs in the DFT code, with no zero-point terms. A learned potential proposed the structures, r²SCAN+rVV10 converged them, and any other method is a single point on those. This sort of step missed our check against measurements. Against 4 measured apparent activation energies, of silanes with silica's OH and of water with Al–CH₃, with zero-point terms added, r²SCAN+rVV10 was off by 0.27 eV on average (31% of their mean size), and too low in 2. On the same structures the error was 0.26 eV (30%) in HSE06-D3(BJ), 0.28 eV (33%) in rev-vdW-DF2, 0.48 eV (56%) in RPBE. Of 5 differences over 0.3 eV between those cases, r²SCAN+rVV10 had the right sign in 3, and was off by 0.45 eV (55%) on average. One reference was measured in supercritical CO₂, and one is our slope through two measured rates. No barrier of a metal precursor, or on a nitride, was checked. As a rough test of energies, one molecule's ligand exchanges in r²SCAN+rVV10 released this share of a whole cycle's measured heat, which includes the film's condensation: 72% for Al₂O₃. RPBE has no dispersion term, so can put a state that dispersion binds, as it does a large adsorbed molecule, far too high. The methods' agreement is therefore also counted without it. A value “on a cluster” is a hybrid's on the slab, corrected to the named method on a cluster that is cut from it, and so isn't independent of that hybrid's."}], "members": [{"member": "Si(100)-(2×1), with one H on each dimer atom", "note": "Only a part of the step has a saddle."}, {"member": "hydroxylated monoclinic HfO₂(-111), with 2.3 terminal OH and 2.3 bridging OH per nm²", "note": "Its own record lists a doubt. It counts from the gas bound at another site.", "r²SCAN+rVV10": 1.43, "HSE06-D3(BJ)": 1.38, "rev-vdW-DF2": 1.64, "RPBE": 1.99}, {"member": "hydroxylated α-Al₂O₃(0001), with 15.3 bridging OH per nm²", "note": "Its own record lists a doubt.", "r²SCAN+rVV10": 2.66, "HSE06-D3(BJ)": 2.9, "rev-vdW-DF2": 2.52, "RPBE": 2.96, "ωB97M-V": 3.0}, {"member": "α-cristobalite SiO₂(101) with 4.9 single silanols per nm²", "note": "Its own record lists a doubt.", "r²SCAN+rVV10": 1.88, "HSE06-D3(BJ)": 1.99, "rev-vdW-DF2": 1.79, "RPBE": 2.14, "ωB97M-V": 1.84}, {"member": "β-Si₃N₄(0001) with 6.0 NH₂ and 6.0 NH per nm²", "note": "Its own record lists a doubt. Its largest rise ends at a product far above its lowest.", "r²SCAN+rVV10": 2.16, "HSE06-D3(BJ)": 2.33, "rev-vdW-DF2": 2.05, "RPBE": 2.59, "ωB97M-V on a cluster": 2.59}], "agreement": {"margin": 0.03, "all methods but RPBE and ωB97M-V on a cluster": {"on_each_member's_sign": {"agree": 4, "disagree": 0}, "on_each_pair's_order": {"agree": 6, "disagree": 0}}, "all methods": {"on_each_member's_sign": {"agree": 4, "disagree": 0}, "on_each_pair's_order": {"agree": 6, "disagree": 0}}, "HSE06-D3(BJ) against r²SCAN+rVV10": {"on_each_member's_sign": {"agree": 4, "disagree": 0}, "on_each_pair's_order": {"agree": 6, "disagree": 0}, "mean_difference": 0.117, "mean_absolute_difference_as_percent_of_the_mean_size": 7.0, "mean_absolute_difference_in_changes_between_members_as_percent_of_their_mean_size": 23.4}, "rev-vdW-DF2 against r²SCAN+rVV10": {"on_each_member's_sign": {"agree": 4, "disagree": 0}, "on_each_pair's_order": {"agree": 6, "disagree": 0}, "mean_difference": -0.0325, "mean_absolute_difference_as_percent_of_the_mean_size": 6.8, "mean_absolute_difference_in_changes_between_members_as_percent_of_their_mean_size": 27.0}, "ωB97M-V against r²SCAN+rVV10": {"on_each_member's_sign": {"agree": 2, "disagree": 0}, "on_each_pair's_order": {"agree": 1, "disagree": 0}, "mean_difference": 0.15, "mean_absolute_difference_as_percent_of_the_mean_size": 8.4, "mean_absolute_difference_in_changes_between_members_as_percent_of_their_mean_size": 48.7}, "RPBE against r²SCAN+rVV10": {"on_each_member's_sign": {"agree": 4, "disagree": 0}, "on_each_pair's_order": {"agree": 6, "disagree": 0}, "mean_difference": 0.387, "mean_absolute_difference_as_percent_of_the_mean_size": 19.1, "mean_absolute_difference_in_changes_between_members_as_percent_of_their_mean_size": 25.9}}}, {"quantity": "the largest rise on the whole way from the reactants to the products, any desorption included, in eV", "methods_and_checks": [{"for": ["Si(100)-(2×1), with one H on each dimer atom"], "about": "Plane-wave PAW DFT on slabs in the DFT code, with no zero-point terms. A learned potential proposed the structures, r²SCAN+rVV10 converged them, and any other method is a single point on those. This sort of step hasn't been checked against measurements. Where 17 of our saddles' energies from the gas were set against experiments, mostly for small molecules on silicon and metals, r²SCAN+rVV10 was off by 0.38 eV on average (70% of their mean size), and too low in 16. On the same structures the error was 0.30 eV (55%) in rev-vdW-DF2, 0.28 eV (51%) in RPBE. RPBE has no dispersion term, so can put a state that dispersion binds, as it does a large adsorbed molecule, far too high. The methods' agreement is therefore also counted without it. A value “on a cluster” is a hybrid's on the slab, corrected to the named method on a cluster that is cut from it, and so isn't independent of that hybrid's."}, {"for": ["hydroxylated monoclinic HfO₂(-111), with 2.3 terminal OH and 2.3 bridging OH per nm²", "hydroxylated α-Al₂O₃(0001), with 15.3 bridging OH per nm²", "α-cristobalite SiO₂(101) with 4.9 single silanols per nm²"], "about": "Plane-wave PAW DFT on slabs in the DFT code, with no zero-point terms. A learned potential proposed the structures, r²SCAN+rVV10 converged them, and any other method is a single point on those. This sort of step missed our check against measurements. Against 4 measured apparent activation energies, of silanes with silica's OH and of water with Al–CH₃, with zero-point terms added, r²SCAN+rVV10 was off by 0.27 eV on average (31% of their mean size), and too low in 2. On the same structures the error was 0.26 eV (30%) in HSE06-D3(BJ), 0.28 eV (33%) in rev-vdW-DF2, 0.48 eV (56%) in RPBE. Of 5 differences over 0.3 eV between those cases, r²SCAN+rVV10 had the right sign in 3, and was off by 0.45 eV (55%) on average. One reference was measured in supercritical CO₂, and one is our slope through two measured rates. No barrier of a metal precursor, or on a nitride, was checked. As a rough test of energies, one molecule's ligand exchanges in r²SCAN+rVV10 released this share of a whole cycle's measured heat, which includes the film's condensation: 72% for Al₂O₃. RPBE has no dispersion term, so can put a state that dispersion binds, as it does a large adsorbed molecule, far too high. The methods' agreement is therefore also counted without it."}, {"for": ["β-Si₃N₄(0001) with 6.0 NH₂ and 6.0 NH per nm²"], "about": "Plane-wave PAW DFT on slabs in the DFT code, with no zero-point terms. A learned potential proposed the structures, r²SCAN+rVV10 converged them, and any other method is a single point on those. This sort of step missed our check against measurements. Against 4 measured apparent activation energies, of silanes with silica's OH and of water with Al–CH₃, with zero-point terms added, r²SCAN+rVV10 was off by 0.27 eV on average (31% of their mean size), and too low in 2. On the same structures the error was 0.26 eV (30%) in HSE06-D3(BJ), 0.28 eV (33%) in rev-vdW-DF2, 0.48 eV (56%) in RPBE. Of 5 differences over 0.3 eV between those cases, r²SCAN+rVV10 had the right sign in 3, and was off by 0.45 eV (55%) on average. One reference was measured in supercritical CO₂, and one is our slope through two measured rates. No barrier of a metal precursor, or on a nitride, was checked. As a rough test of energies, one molecule's ligand exchanges in r²SCAN+rVV10 released this share of a whole cycle's measured heat, which includes the film's condensation: 72% for Al₂O₃. RPBE has no dispersion term, so can put a state that dispersion binds, as it does a large adsorbed molecule, far too high. The methods' agreement is therefore also counted without it. A value “on a cluster” is a hybrid's on the slab, corrected to the named method on a cluster that is cut from it, and so isn't independent of that hybrid's."}], "members": [{"member": "Si(100)-(2×1), with one H on each dimer atom", "note": "Its own record lists a doubt. One of its bonds parts where no saddle was located, so its value may be too low.", "r²SCAN+rVV10": 1.32, "HSE06-D3(BJ)": 1.52, "rev-vdW-DF2": 1.25, "RPBE": 1.97, "ωB97M-V on a cluster": 1.8}, {"member": "hydroxylated monoclinic HfO₂(-111), with 2.3 terminal OH and 2.3 bridging OH per nm²", "note": "Its own record lists a doubt. It counts from the gas bound at another site.", "r²SCAN+rVV10": 1.71, "HSE06-D3(BJ)": 1.65, "rev-vdW-DF2": 1.64, "RPBE": 2.47}, {"member": "hydroxylated α-Al₂O₃(0001), with 15.3 bridging OH per nm²", "note": "Its own record lists a doubt.", "r²SCAN+rVV10": 2.66, "HSE06-D3(BJ)": 2.9, "rev-vdW-DF2": 2.52, "RPBE": 3.2, "ωB97M-V": 3.0}, {"member": "α-cristobalite SiO₂(101) with 4.9 single silanols per nm²", "note": "Its own record lists a doubt.", "r²SCAN+rVV10": 2.2, "HSE06-D3(BJ)": 1.99, "rev-vdW-DF2": 2.7, "RPBE": 2.18, "ωB97M-V": 1.84}, {"member": "β-Si₃N₄(0001) with 6.0 NH₂ and 6.0 NH per nm²", "note": "Its own record lists a doubt. Its largest rise ends at a product far above its lowest.", "r²SCAN+rVV10": 2.32, "HSE06-D3(BJ)": 2.33, "rev-vdW-DF2": 2.05, "RPBE": 2.83, "ωB97M-V on a cluster": 2.59}], "agreement": {"margin": 0.03, "all methods but RPBE and ωB97M-V on a cluster": {"on_each_member's_sign": {"agree": 5, "disagree": 0}, "on_each_pair's_order": {"agree": 8, "disagree": 2}}, "all methods": {"on_each_member's_sign": {"agree": 5, "disagree": 0}, "on_each_pair's_order": {"agree": 7, "disagree": 3}}, "HSE06-D3(BJ) against r²SCAN+rVV10": {"on_each_member's_sign": {"agree": 5, "disagree": 0}, "on_each_pair's_order": {"agree": 10, "disagree": 0}, "mean_difference": 0.036, "mean_absolute_difference_as_percent_of_the_mean_size": 7.1, "mean_absolute_difference_in_changes_between_members_as_percent_of_their_mean_size": 35.3}, "rev-vdW-DF2 against r²SCAN+rVV10": {"on_each_member's_sign": {"agree": 5, "disagree": 0}, "on_each_pair's_order": {"agree": 8, "disagree": 2}, "mean_difference": -0.01, "mean_absolute_difference_as_percent_of_the_mean_size": 10.3, "mean_absolute_difference_in_changes_between_members_as_percent_of_their_mean_size": 48.9}, "ωB97M-V against r²SCAN+rVV10": {"on_each_member's_sign": {"agree": 2, "disagree": 0}, "on_each_pair's_order": {"agree": 1, "disagree": 0}, "mean_difference": -0.01, "mean_absolute_difference_as_percent_of_the_mean_size": 14.4, "mean_absolute_difference_in_changes_between_members_as_percent_of_their_mean_size": 152.2}, "RPBE against r²SCAN+rVV10": {"on_each_member's_sign": {"agree": 5, "disagree": 0}, "on_each_pair's_order": {"agree": 9, "disagree": 1}, "mean_difference": 0.488, "mean_absolute_difference_as_percent_of_the_mean_size": 24.3, "mean_absolute_difference_in_changes_between_members_as_percent_of_their_mean_size": 51.7}, "ωB97M-V on a cluster against r²SCAN+rVV10": {"on_each_member's_sign": {"agree": 2, "disagree": 0}, "on_each_pair's_order": {"agree": 1, "disagree": 0}, "mean_difference": 0.375, "mean_absolute_difference_as_percent_of_the_mean_size": 20.6, "mean_absolute_difference_in_changes_between_members_as_percent_of_their_mean_size": 21.0}}}, {"quantity": "the saddle's energy from the gas, in eV", "methods_and_checks": [{"for": ["Si(100)-(2×1), with one H on each dimer atom"], "about": "Plane-wave PAW DFT on slabs in the DFT code, with no zero-point terms. A learned potential proposed the structures, r²SCAN+rVV10 converged them, and any other method is a single point on those. This sort of step hasn't been checked against measurements. Where 17 of our saddles' energies from the gas were set against experiments, mostly for small molecules on silicon and metals, r²SCAN+rVV10 was off by 0.38 eV on average (70% of their mean size), and too low in 16. On the same structures the error was 0.30 eV (55%) in rev-vdW-DF2, 0.28 eV (51%) in RPBE. RPBE has no dispersion term, so can put a state that dispersion binds, as it does a large adsorbed molecule, far too high. The methods' agreement is therefore also counted without it. A value “on a cluster” is a hybrid's on the slab, corrected to the named method on a cluster that is cut from it, and so isn't independent of that hybrid's."}, {"for": ["hydroxylated monoclinic HfO₂(-111), with 2.3 terminal OH and 2.3 bridging OH per nm²", "hydroxylated α-Al₂O₃(0001), with 15.3 bridging OH per nm²", "α-cristobalite SiO₂(101) with 4.9 single silanols per nm²"], "about": "Plane-wave PAW DFT on slabs in the DFT code, with no zero-point terms. A learned potential proposed the structures, r²SCAN+rVV10 converged them, and any other method is a single point on those. This sort of step missed our check against measurements. Against 4 measured apparent activation energies, of silanes with silica's OH and of water with Al–CH₃, with zero-point terms added, r²SCAN+rVV10 was off by 0.27 eV on average (31% of their mean size), and too low in 2. On the same structures the error was 0.26 eV (30%) in HSE06-D3(BJ), 0.28 eV (33%) in rev-vdW-DF2, 0.48 eV (56%) in RPBE. Of 5 differences over 0.3 eV between those cases, r²SCAN+rVV10 had the right sign in 3, and was off by 0.45 eV (55%) on average. One reference was measured in supercritical CO₂, and one is our slope through two measured rates. No barrier of a metal precursor, or on a nitride, was checked. As a rough test of energies, one molecule's ligand exchanges in r²SCAN+rVV10 released this share of a whole cycle's measured heat, which includes the film's condensation: 72% for Al₂O₃. RPBE has no dispersion term, so can put a state that dispersion binds, as it does a large adsorbed molecule, far too high. The methods' agreement is therefore also counted without it."}, {"for": ["β-Si₃N₄(0001) with 6.0 NH₂ and 6.0 NH per nm²"], "about": "Plane-wave PAW DFT on slabs in the DFT code, with no zero-point terms. A learned potential proposed the structures, r²SCAN+rVV10 converged them, and any other method is a single point on those. This sort of step missed our check against measurements. Against 4 measured apparent activation energies, of silanes with silica's OH and of water with Al–CH₃, with zero-point terms added, r²SCAN+rVV10 was off by 0.27 eV on average (31% of their mean size), and too low in 2. On the same structures the error was 0.26 eV (30%) in HSE06-D3(BJ), 0.28 eV (33%) in rev-vdW-DF2, 0.48 eV (56%) in RPBE. Of 5 differences over 0.3 eV between those cases, r²SCAN+rVV10 had the right sign in 3, and was off by 0.45 eV (55%) on average. One reference was measured in supercritical CO₂, and one is our slope through two measured rates. No barrier of a metal precursor, or on a nitride, was checked. As a rough test of energies, one molecule's ligand exchanges in r²SCAN+rVV10 released this share of a whole cycle's measured heat, which includes the film's condensation: 72% for Al₂O₃. RPBE has no dispersion term, so can put a state that dispersion binds, as it does a large adsorbed molecule, far too high. The methods' agreement is therefore also counted without it. A value “on a cluster” is a hybrid's on the slab, corrected to the named method on a cluster that is cut from it, and so isn't independent of that hybrid's."}], "members": [{"member": "Si(100)-(2×1), with one H on each dimer atom", "note": "Only a part of the step has a saddle."}, {"member": "hydroxylated monoclinic HfO₂(-111), with 2.3 terminal OH and 2.3 bridging OH per nm²", "note": "Its own record lists a doubt.", "r²SCAN+rVV10": 0.37, "HSE06-D3(BJ)": 0.32, "rev-vdW-DF2": 0.87, "RPBE": 2.47}, {"member": "hydroxylated α-Al₂O₃(0001), with 15.3 bridging OH per nm²", "note": "Its own record lists a doubt.", "r²SCAN+rVV10": 1.84, "HSE06-D3(BJ)": 2.03, "rev-vdW-DF2": 1.82, "RPBE": 3.2, "ωB97M-V": 2.16}, {"member": "α-cristobalite SiO₂(101) with 4.9 single silanols per nm²", "note": "Its own record lists a doubt.", "r²SCAN+rVV10": 1.1, "HSE06-D3(BJ)": 1.19, "rev-vdW-DF2": 1.1, "RPBE": 2.18, "ωB97M-V": 1.09}, {"member": "β-Si₃N₄(0001) with 6.0 NH₂ and 6.0 NH per nm²", "note": "Its own record lists a doubt. Its largest rise ends at a product far above its lowest.", "r²SCAN+rVV10": 1.59, "HSE06-D3(BJ)": 1.75, "rev-vdW-DF2": 1.58, "RPBE": 2.83, "ωB97M-V on a cluster": 2.04}], "agreement": {"margin": 0.03, "all methods but RPBE and ωB97M-V on a cluster": {"on_each_member's_sign": {"agree": 4, "disagree": 0}, "on_each_pair's_order": {"agree": 6, "disagree": 0}}, "all methods": {"on_each_member's_sign": {"agree": 4, "disagree": 0}, "on_each_pair's_order": {"agree": 5, "disagree": 1}}, "HSE06-D3(BJ) against r²SCAN+rVV10": {"on_each_member's_sign": {"agree": 4, "disagree": 0}, "on_each_pair's_order": {"agree": 6, "disagree": 0}, "mean_difference": 0.0975, "mean_absolute_difference_as_percent_of_the_mean_size": 10.0, "mean_absolute_difference_in_changes_between_members_as_percent_of_their_mean_size": 16.1}, "rev-vdW-DF2 against r²SCAN+rVV10": {"on_each_member's_sign": {"agree": 4, "disagree": 0}, "on_each_pair's_order": {"agree": 6, "disagree": 0}, "mean_difference": 0.117, "mean_absolute_difference_as_percent_of_the_mean_size": 10.8, "mean_absolute_difference_in_changes_between_members_as_percent_of_their_mean_size": 32.0}, "ωB97M-V against r²SCAN+rVV10": {"on_each_member's_sign": {"agree": 2, "disagree": 0}, "on_each_pair's_order": {"agree": 1, "disagree": 0}, "mean_difference": 0.155, "mean_absolute_difference_as_percent_of_the_mean_size": 11.2, "mean_absolute_difference_in_changes_between_members_as_percent_of_their_mean_size": 44.6}, "RPBE against r²SCAN+rVV10": {"on_each_member's_sign": {"agree": 4, "disagree": 0}, "on_each_pair's_order": {"agree": 5, "disagree": 1}, "mean_difference": 1.45, "mean_absolute_difference_as_percent_of_the_mean_size": 118.0, "mean_absolute_difference_in_changes_between_members_as_percent_of_their_mean_size": 64.9}}}, {"quantity": "the adsorption energy, in eV", "methods_and_checks": [{"for": ["Si(100)-(2×1), with one H on each dimer atom"], "about": "Plane-wave PAW DFT on slabs in the DFT code, with no zero-point terms. A learned potential proposed the structures, r²SCAN+rVV10 converged them, and any other method is a single point on those. This sort of step hasn't been checked against measurements. Where 17 of our saddles' energies from the gas were set against experiments, mostly for small molecules on silicon and metals, r²SCAN+rVV10 was off by 0.38 eV on average (70% of their mean size), and too low in 16. On the same structures the error was 0.30 eV (55%) in rev-vdW-DF2, 0.28 eV (51%) in RPBE. RPBE has no dispersion term, so can put a state that dispersion binds, as it does a large adsorbed molecule, far too high. The methods' agreement is therefore also counted without it. A value “on a cluster” is a hybrid's on the slab, corrected to the named method on a cluster that is cut from it, and so isn't independent of that hybrid's."}, {"for": ["hydroxylated monoclinic HfO₂(-111), with 2.3 terminal OH and 2.3 bridging OH per nm²", "hydroxylated α-Al₂O₃(0001), with 15.3 bridging OH per nm²", "α-cristobalite SiO₂(101) with 4.9 single silanols per nm²"], "about": "Plane-wave PAW DFT on slabs in the DFT code, with no zero-point terms. A learned potential proposed the structures, r²SCAN+rVV10 converged them, and any other method is a single point on those. This sort of step missed our check against measurements. Against 4 measured apparent activation energies, of silanes with silica's OH and of water with Al–CH₃, with zero-point terms added, r²SCAN+rVV10 was off by 0.27 eV on average (31% of their mean size), and too low in 2. On the same structures the error was 0.26 eV (30%) in HSE06-D3(BJ), 0.28 eV (33%) in rev-vdW-DF2, 0.48 eV (56%) in RPBE. Of 5 differences over 0.3 eV between those cases, r²SCAN+rVV10 had the right sign in 3, and was off by 0.45 eV (55%) on average. One reference was measured in supercritical CO₂, and one is our slope through two measured rates. No barrier of a metal precursor, or on a nitride, was checked. As a rough test of energies, one molecule's ligand exchanges in r²SCAN+rVV10 released this share of a whole cycle's measured heat, which includes the film's condensation: 72% for Al₂O₃. RPBE has no dispersion term, so can put a state that dispersion binds, as it does a large adsorbed molecule, far too high. The methods' agreement is therefore also counted without it."}, {"for": ["β-Si₃N₄(0001) with 6.0 NH₂ and 6.0 NH per nm²"], "about": "Plane-wave PAW DFT on slabs in the DFT code, with no zero-point terms. A learned potential proposed the structures, r²SCAN+rVV10 converged them, and any other method is a single point on those. This sort of step missed our check against measurements. Against 4 measured apparent activation energies, of silanes with silica's OH and of water with Al–CH₃, with zero-point terms added, r²SCAN+rVV10 was off by 0.27 eV on average (31% of their mean size), and too low in 2. On the same structures the error was 0.26 eV (30%) in HSE06-D3(BJ), 0.28 eV (33%) in rev-vdW-DF2, 0.48 eV (56%) in RPBE. Of 5 differences over 0.3 eV between those cases, r²SCAN+rVV10 had the right sign in 3, and was off by 0.45 eV (55%) on average. One reference was measured in supercritical CO₂, and one is our slope through two measured rates. No barrier of a metal precursor, or on a nitride, was checked. As a rough test of energies, one molecule's ligand exchanges in r²SCAN+rVV10 released this share of a whole cycle's measured heat, which includes the film's condensation: 72% for Al₂O₃. RPBE has no dispersion term, so can put a state that dispersion binds, as it does a large adsorbed molecule, far too high. The methods' agreement is therefore also counted without it. A value “on a cluster” is a hybrid's on the slab, corrected to the named method on a cluster that is cut from it, and so isn't independent of that hybrid's."}], "members": [{"member": "Si(100)-(2×1), with one H on each dimer atom", "note": "Its own record lists a doubt.", "r²SCAN+rVV10": -0.42, "HSE06-D3(BJ)": -0.5, "rev-vdW-DF2": -0.39, "RPBE": 0.34, "ωB97M-V on a cluster": -0.47}, {"member": "hydroxylated monoclinic HfO₂(-111), with 2.3 terminal OH and 2.3 bridging OH per nm²", "note": "Its own record lists a doubt.", "r²SCAN+rVV10": -1.06, "HSE06-D3(BJ)": -1.06, "rev-vdW-DF2": -0.77, "RPBE": 0.48}, {"member": "hydroxylated α-Al₂O₃(0001), with 15.3 bridging OH per nm²", "note": "Its own record lists a doubt.", "r²SCAN+rVV10": -0.82, "HSE06-D3(BJ)": -0.87, "rev-vdW-DF2": -0.7, "RPBE": 0.24, "ωB97M-V": -0.84}, {"member": "α-cristobalite SiO₂(101) with 4.9 single silanols per nm²", "note": "Its own record lists a doubt.", "r²SCAN+rVV10": -0.78, "HSE06-D3(BJ)": -0.81, "rev-vdW-DF2": -0.69, "RPBE": 0.04, "ωB97M-V": -0.74}, {"member": "β-Si₃N₄(0001) with 6.0 NH₂ and 6.0 NH per nm²", "note": "Its own record lists a doubt. Its largest rise ends at a product far above its lowest.", "r²SCAN+rVV10": -0.57, "HSE06-D3(BJ)": -0.58, "rev-vdW-DF2": -0.47, "RPBE": 0.24, "ωB97M-V on a cluster": -0.55}], "agreement": {"margin": 0.03, "all methods but RPBE and ωB97M-V on a cluster": {"on_each_member's_sign": {"agree": 5, "disagree": 0}, "on_each_pair's_order": {"agree": 9, "disagree": 0, "too_close_to_tell": 1}}, "all methods": {"on_each_member's_sign": {"agree": 0, "disagree": 5}, "on_each_pair's_order": {"agree": 4, "disagree": 5, "too_close_to_tell": 1}}, "HSE06-D3(BJ) against r²SCAN+rVV10": {"on_each_member's_sign": {"agree": 5, "disagree": 0}, "on_each_pair's_order": {"agree": 10, "disagree": 0}, "mean_difference": -0.034, "mean_absolute_difference_as_percent_of_the_mean_size": 4.7, "mean_absolute_difference_in_changes_between_members_as_percent_of_their_mean_size": 13.1}, "rev-vdW-DF2 against r²SCAN+rVV10": {"on_each_member's_sign": {"agree": 5, "disagree": 0}, "on_each_pair's_order": {"agree": 9, "disagree": 0, "too_close_to_tell": 1}, "mean_difference": 0.126, "mean_absolute_difference_as_percent_of_the_mean_size": 17.3, "mean_absolute_difference_in_changes_between_members_as_percent_of_their_mean_size": 35.9}, "ωB97M-V against r²SCAN+rVV10": {"on_each_member's_sign": {"agree": 2, "disagree": 0}, "on_each_pair's_order": {"agree": 1, "disagree": 0}, "mean_difference": 0.01, "mean_absolute_difference_as_percent_of_the_mean_size": 3.8, "mean_absolute_difference_in_changes_between_members_as_percent_of_their_mean_size": 150.0}, "RPBE against r²SCAN+rVV10": {"on_each_member's_sign": {"agree": 0, "disagree": 5}, "on_each_pair's_order": {"agree": 4, "disagree": 5, "too_close_to_tell": 1}, "mean_difference": 0.998, "mean_absolute_difference_as_percent_of_the_mean_size": 136.7, "mean_absolute_difference_in_changes_between_members_as_percent_of_their_mean_size": 118.3}, "ωB97M-V on a cluster against r²SCAN+rVV10": {"on_each_member's_sign": {"agree": 2, "disagree": 0}, "on_each_pair's_order": {"agree": 1, "disagree": 0}, "mean_difference": -0.015, "mean_absolute_difference_as_percent_of_the_mean_size": 7.1, "mean_absolute_difference_in_changes_between_members_as_percent_of_their_mean_size": 46.7}}}, {"quantity": "the reaction energy, in eV", "methods_and_checks": [{"for": ["Si(100)-(2×1), with one H on each dimer atom"], "about": "Plane-wave PAW DFT on slabs in the DFT code, with no zero-point terms. A learned potential proposed the structures, r²SCAN+rVV10 converged them, and any other method is a single point on those. This sort of step hasn't been checked against measurements. Where 17 of our saddles' energies from the gas were set against experiments, mostly for small molecules on silicon and metals, r²SCAN+rVV10 was off by 0.38 eV on average (70% of their mean size), and too low in 16. On the same structures the error was 0.30 eV (55%) in rev-vdW-DF2, 0.28 eV (51%) in RPBE. RPBE has no dispersion term, so can put a state that dispersion binds, as it does a large adsorbed molecule, far too high. The methods' agreement is therefore also counted without it. A value “on a cluster” is a hybrid's on the slab, corrected to the named method on a cluster that is cut from it, and so isn't independent of that hybrid's."}, {"for": ["hydroxylated monoclinic HfO₂(-111), with 2.3 terminal OH and 2.3 bridging OH per nm²", "hydroxylated α-Al₂O₃(0001), with 15.3 bridging OH per nm²", "α-cristobalite SiO₂(101) with 4.9 single silanols per nm²"], "about": "Plane-wave PAW DFT on slabs in the DFT code, with no zero-point terms. A learned potential proposed the structures, r²SCAN+rVV10 converged them, and any other method is a single point on those. This sort of step missed our check against measurements. Against 4 measured apparent activation energies, of silanes with silica's OH and of water with Al–CH₃, with zero-point terms added, r²SCAN+rVV10 was off by 0.27 eV on average (31% of their mean size), and too low in 2. On the same structures the error was 0.26 eV (30%) in HSE06-D3(BJ), 0.28 eV (33%) in rev-vdW-DF2, 0.48 eV (56%) in RPBE. Of 5 differences over 0.3 eV between those cases, r²SCAN+rVV10 had the right sign in 3, and was off by 0.45 eV (55%) on average. One reference was measured in supercritical CO₂, and one is our slope through two measured rates. No barrier of a metal precursor, or on a nitride, was checked. As a rough test of energies, one molecule's ligand exchanges in r²SCAN+rVV10 released this share of a whole cycle's measured heat, which includes the film's condensation: 72% for Al₂O₃. RPBE has no dispersion term, so can put a state that dispersion binds, as it does a large adsorbed molecule, far too high. The methods' agreement is therefore also counted without it."}, {"for": ["β-Si₃N₄(0001) with 6.0 NH₂ and 6.0 NH per nm²"], "about": "Plane-wave PAW DFT on slabs in the DFT code, with no zero-point terms. A learned potential proposed the structures, r²SCAN+rVV10 converged them, and any other method is a single point on those. This sort of step missed our check against measurements. Against 4 measured apparent activation energies, of silanes with silica's OH and of water with Al–CH₃, with zero-point terms added, r²SCAN+rVV10 was off by 0.27 eV on average (31% of their mean size), and too low in 2. On the same structures the error was 0.26 eV (30%) in HSE06-D3(BJ), 0.28 eV (33%) in rev-vdW-DF2, 0.48 eV (56%) in RPBE. Of 5 differences over 0.3 eV between those cases, r²SCAN+rVV10 had the right sign in 3, and was off by 0.45 eV (55%) on average. One reference was measured in supercritical CO₂, and one is our slope through two measured rates. No barrier of a metal precursor, or on a nitride, was checked. As a rough test of energies, one molecule's ligand exchanges in r²SCAN+rVV10 released this share of a whole cycle's measured heat, which includes the film's condensation: 72% for Al₂O₃. RPBE has no dispersion term, so can put a state that dispersion binds, as it does a large adsorbed molecule, far too high. The methods' agreement is therefore also counted without it. A value “on a cluster” is a hybrid's on the slab, corrected to the named method on a cluster that is cut from it, and so isn't independent of that hybrid's."}], "members": [{"member": "Si(100)-(2×1), with one H on each dimer atom", "note": "Its own record lists a doubt.", "r²SCAN+rVV10": 0.35, "HSE06-D3(BJ)": 0.44, "rev-vdW-DF2": 0.3, "RPBE": 0.63, "ωB97M-V on a cluster": 0.64}, {"member": "hydroxylated monoclinic HfO₂(-111), with 2.3 terminal OH and 2.3 bridging OH per nm²", "note": "Its own record lists a doubt. In rev-vdW-DF2 another of its products lies lower.", "r²SCAN+rVV10": 0.6, "HSE06-D3(BJ)": 0.19, "rev-vdW-DF2": 1.2, "RPBE": 1.17}, {"member": "hydroxylated α-Al₂O₃(0001), with 15.3 bridging OH per nm²", "note": "Its own record lists a doubt.", "r²SCAN+rVV10": 0.75, "HSE06-D3(BJ)": 0.59, "rev-vdW-DF2": 0.73, "RPBE": 1.15, "ωB97M-V": 0.72}, {"member": "α-cristobalite SiO₂(101) with 4.9 single silanols per nm²", "note": "Its own record lists a doubt.", "r²SCAN+rVV10": 0.96, "HSE06-D3(BJ)": 0.52, "rev-vdW-DF2": 1.55, "RPBE": 1.45, "ωB97M-V": 0.4}, {"member": "β-Si₃N₄(0001) with 6.0 NH₂ and 6.0 NH per nm²", "note": "Its own record lists a doubt. In RPBE another of its products lies lower. Its largest rise ends at a product far above its lowest.", "r²SCAN+rVV10": 1.0, "HSE06-D3(BJ)": 0.62, "rev-vdW-DF2": 1.52, "RPBE": 1.86}], "agreement": {"margin": 0.03, "all methods but RPBE and ωB97M-V on a cluster": {"on_each_member's_sign": {"agree": 5, "disagree": 0}, "on_each_pair's_order": {"agree": 5, "disagree": 3, "too_close_to_tell": 2}}, "all methods": {"on_each_member's_sign": {"agree": 5, "disagree": 0}, "on_each_pair's_order": {"agree": 5, "disagree": 3, "too_close_to_tell": 2}}, "HSE06-D3(BJ) against r²SCAN+rVV10": {"on_each_member's_sign": {"agree": 5, "disagree": 0}, "on_each_pair's_order": {"agree": 7, "disagree": 2, "too_close_to_tell": 1}, "mean_difference": -0.26, "mean_absolute_difference_as_percent_of_the_mean_size": 40.4, "mean_absolute_difference_in_changes_between_members_as_percent_of_their_mean_size": 78.9}, "rev-vdW-DF2 against r²SCAN+rVV10": {"on_each_member's_sign": {"agree": 5, "disagree": 0}, "on_each_pair's_order": {"agree": 8, "disagree": 1, "too_close_to_tell": 1}, "mean_difference": 0.328, "mean_absolute_difference_as_percent_of_the_mean_size": 48.6, "mean_absolute_difference_in_changes_between_members_as_percent_of_their_mean_size": 115.1}, "ωB97M-V against r²SCAN+rVV10": {"on_each_member's_sign": {"agree": 2, "disagree": 0}, "on_each_pair's_order": {"agree": 0, "disagree": 1}, "mean_difference": -0.295, "mean_absolute_difference_as_percent_of_the_mean_size": 34.5, "mean_absolute_difference_in_changes_between_members_as_percent_of_their_mean_size": 252.4}, "RPBE against r²SCAN+rVV10": {"on_each_member's_sign": {"agree": 5, "disagree": 0}, "on_each_pair's_order": {"agree": 9, "disagree": 0, "too_close_to_tell": 1}, "mean_difference": 0.52, "mean_absolute_difference_as_percent_of_the_mean_size": 71.0, "mean_absolute_difference_in_changes_between_members_as_percent_of_their_mean_size": 80.1}}}]}